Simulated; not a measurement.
{"formula": "Pd8PtZn2", "space_group": "C2/m", "property": "plasma frequency and Fermi velocity", "method": {"name": "r²SCAN", "program": "The DFT code and BoltzTraP2 26.3.1", "known_error": "In our tests on 28 metals, its plasma frequencies missed the measured ones by 13% in the median and were mostly too high, most of all in the magnets Fe and FeSn, at 1.7 and 2.6 times the measured."}, "notes": ["BoltzTraP2 interpolated the bands from 7918 irreducible k-points. The sums over the Fermi surface are at 300 K, without spin–orbit coupling. The plasma frequency is Drude's, unscreened. All electrons are taken to have one mean free path λ, which isn't calculated. Correlations that make electrons heavier are left out."], "caution": "Some of these results are doubtful; see the notes after them.", "structure": {"cell": {"a": 13.997, "b": 3.915, "c": 6.095, "beta": 105.2}, "sites": [["Pd", "4i", 0.091, 0, 0.4501], ["Pd", "4i", 0.1824, 0, 0.9114], ["Pd", "4i", 0.2723, 0, 0.3663], ["Pd", "4i", 0.4554, 0, 0.2649], ["Pt", "2a", 0, 0, 0], ["Zn", "4i", 0.3623, 0, 0.8165]], "relaxed_in": "r²SCAN", "starting_structure": "a calculated one from the Alexandria database"}, "values": {"plasma_frequency_eV": 3.51, "rms_fermi_velocity_1e5_m_per_s": 2.54, "resistivity_times_mean_free_path_1e-16_ohm_m2": 12.7, "lowest_plasma_frequency_eV": 3.08, "highest_plasma_frequency_eV": 3.84, "resistivity_times_mean_free_path_along_best_axis_1e-16_ohm_m2": 11.3, "resistivity_times_mean_free_path_along_worst_axis_1e-16_ohm_m2": 15.5}, "ground_state": {"method": "r²SCAN", "program": "dft", "energy_above_hull_meV_per_atom": 13, "magnetic_order": "none"}, "notes_on_the_results": {"notes": ["The plasma frequency is 3.84 eV at 28° from the normal to the ab plane, 3.55 along b and 3.08 at 7° from [10−1], with a root mean square of 3.51. On their own k-mesh, these sums have 1.07 states per eV and atom at the Fermi level.", "The resistivity times λ is 11.3 × 10⁻¹⁶ Ω m² at 13° from the normal to the ab plane, 12.0 along b and 15.5 at 13° from a, with a harmonic mean of 12.7.", "These figures aren't quite converged: between the two densest k-meshes that were used, the lowest, the middle and the highest plasma frequency differ by 0.14, 0.12 and 0.17 eV, and their root mean square by 4%."]}, "run_times": {"this_property": ["r²SCAN single point with band energies, 21 runs (11 atoms, 336 k-points): from 12 s (bands at 128 k-points) to 31 s (bands at 880 k-points) on 16 vCPUs (AMD EPYC), summing to 8.4 min.", "BoltzTraP2, band interpolation and Boltzmann transport, 4 runs (11 atoms): from 5 s (8 bands, 128 irreducible k-points) to 43 s (9 bands, 2,799 irreducible k-points) on 4 vCPUs (AMD EPYC), summing to 63 s.", "BoltzTraP2, band interpolation and Boltzmann transport (11 atoms, 9 bands, 7,918 irreducible k-points): 2.7 min on 32 vCPUs (AMD EPYC).", "Together these used 3.8 vCPU-hours."]}}